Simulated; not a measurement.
{"material": "amorphous Sc₀.₈Ti₀.₂O₁.₆ on monolayer MoTe₂", "family": "amorphous insulators on monolayer channels", "design": {"channel": "MoTe2", "host": "Sc", "guest": "Ti", "share": 0.2, "nitrogen": 0}, "what": "one periodic stack of amorphous Sc₀.₈Ti₀.₂O₁.₆ and monolayer MoTe₂, with two interfaces", "formula": "Mo12Sc44Ti11H8O92Te24", "method": "A stack is periodic, with one perfect trigonal prismatic sheet of 12 formula units between the two faces of a film of the insulator. The film was melted and quenched alone by the learned potential PET-MAD, with every mass set to 25 u, and four hydrogens on each face, which extra anions balance (two H₂O in an oxide). Restraints kept it within 21 Å, the anions apart, and each hydrogen on an anion near its face. That potential, with D3's dispersion, laid the sheet on the film and set the stack's height. Then r²SCAN+rVV10 relaxed its atoms for up to about eight steps at Γ, and r²SCAN at one other k-point lined up the sheet and the film's middle by the potentials at their atoms. The insulator's edges are medians over 6 cells of the glass alone, which PET-MAD quenched and r²SCAN relaxed. They are from PBE0 with 1/ε∞ of exact exchange, in one snapshot of PET-MAD's zero-point and 300 K vibrations. The sheet is cut from the 2H crystal, as r²SCAN+rVV10 relaxes that. Its edges are the free sheet's in HSE06, each moved as spin–orbit coupling moves r²SCAN's. The code is our DFT code, but for the crystal, the spin–orbit shifts and the glass's ε∞, which are VASP's.", "check_against_measurements": {"summary": "This method failed its check, against 20 barriers for holes by photoemission on MoS₂ and WS₂ of one or more layers. A change of insulator was 1.31 eV off (root mean square), where 0.5 was allowed and predicting no change gives 1.28. The values were 1.0 eV off, and the worst, one each of TiO₂ and ZnO, 2.5 eV. Three changes of channel on silica were 0.95 eV off, against 0.57. Six conduction edges by internal photoemission were from 0.4 eV too low to 1.4 eV too high. These figures are from before hydrogen was tethered to the anions in the melt. The channel's gap, which the barrier for electrons subtracts, is unchecked, as are the density, the permittivity and the bonds.", "properties": {}}, "caveats": ["The barriers rest on the dipoles of the film's faces, which the potential and the assumed amount of hydrogen set, and the standard errors leave that out. The potential feels no long-range field, and nothing keeps a film unpolarised. So a stack's barriers are for the film's middle, between faces whose own can differ by 2 eV. An insulator that is grown on a sheet may meet it quite differently, and its screening of the sheet's gap isn't included.", "A stack has a gap if r²SCAN gives it over 0.3 eV at its one k-point. The others are averaged in, and the mean is unsound if they are the majority.", "By our own rule, a cell is partly crystallised if its cations' strongest Bragg peak is over half a perfect crystal's. Glassy ones have 0.15 to 0.4 of it, and some lie between.", "The hybrid's gaps of these glasses can miss those of real films by about 2 eV either way. Silica's is 9.9 eV against a measured 8.9 (Afanas'ev and Stesmans, 2000).", "The quick quench leaves defects in some films, such as molecules of water, or silicon with under four anions."], "this_stack": {"electron_barrier_ev": 1.861, "hole_barrier_ev": 2.302, "r2scan_gap_at_one_k_point_ev": 1.492}, "mean_of_all_stacks": {"electron_barrier_ev": 1.761, "hole_barrier_ev": 2.401, "percent_with_a_gap": 100.0}, "partly_crystallised": false, "strongest_bragg_peak_of_the_cations": 0.184, "closest_pair_across_without_hydrogen": {"atoms": "Te–O", "angstrom": 3.02}, "hydrogens_on_no_anion": 0, "quench_ps": 14.1, "structure_from_learned_potential": {"lattice_angstrom": [[12.271, 0.0, 0.0], [-6.135, 10.627, 0.0], [0.0, 0.0, 22.836]], "sites_fractional": [["Mo", 0.1873, 0.6865, 0.0822], ["Te", 0.8555, 0.3534, 0.0035], ["Te", 0.8577, 0.3582, 0.1584], ["Mo", 0.357, 0.0203, 0.0866], ["Te", 0.0221, 0.6893, 0.0027], ["Te", 0.0222, 0.6874, 0.1614], ["Mo", 0.1911, 0.1909, 0.0861], ["Te", 0.8566, 0.8544, 0.0031], ["Te", 0.8554, 0.8541, 0.1605], ["Mo", 0.3571, 0.5217, 0.083], ["Te", 0.0262, 0.1876, 0.0048], ["Te", 0.0201, 0.1878, 0.1627], ["Mo", 0.5218, 0.8526, 0.0817], ["Te", 0.1902, 0.5206, 0.0038], ["Te", 0.1893, 0.521, 0.1613], ["Mo", 0.5229, 0.3539, 0.0843], ["Te", 0.1952, 0.0271, 0.009], ["Te", 0.1886, 0.0206, 0.1639], ["Mo", 0.689, 0.6875, 0.0816], ["Te", 0.3567, 0.3538, 0.0053], ["Te", 0.3584, 0.3574, 0.1634], ["Mo", 0.8568, 0.0211, 0.0819], ["Te", 0.5221, 0.6863, 0.0028], ["Te", 0.5239, 0.6886, 0.1611], ["Mo", 0.6895, 0.1861, 0.0824], ["Te", 0.3549, 0.8549, 0.0048], ["Te", 0.3543, 0.8495, 0.1617], ["Mo", 0.8559, 0.5236, 0.0813], ["Te", 0.5199, 0.1838, 0.0071], ["Te", 0.5261, 0.1878, 0.1636], ["Mo", 0.0233, 0.8548, 0.0832], ["Te", 0.6864, 0.5186, 0.0031], ["Te", 0.6907, 0.523, 0.1609], ["Mo", 0.024, 0.3545, 0.0824], ["Te", 0.6892, 0.0197, 0.0028], ["Te", 0.6887, 0.0175, 0.159], ["O", 0.5391, 0.0383, 0.6216], ["O", 0.9455, 0.3955, 0.7563], ["O", 0.3813, 0.7705, 0.6211], ["Sc", 0.0049, 0.157, 0.5021], ["O", 0.1027, 0.926, 0.566], ["Sc", 0.4578, 0.1634, 0.3795], ["O", 0.1795, 0.5515, 0.782], ["O", 0.8943, 0.5666, 0.8126], ["O", 0.912, 0.5804, 0.3759], ["O", 0.1458, 0.7315, 0.8293], ["Sc", 0.1201, 0.3997, 0.725], ["O", 0.9391, 0.9589, 0.6534], ["O", 0.2883, 0.4015, 0.3425], ["O", 0.4366, 0.0508, 0.3114], ["Sc", 0.9124, 0.6514, 0.4629], ["O", 0.565, 0.4685, 0.8553], ["O", 0.5866, 0.9067, 0.479], ["Sc", 0.2032, 0.6677, 0.663], ["O", 0.0006, 0.2142, 0.7535], ["O", 0.5368, 0.8279, 0.7272], ["O", 0.2117, 0.6703, 0.3062], ["Sc", 0.7321, 0.4253, 0.3764], ["Sc", 0.6365, 0.6422, 0.817], ["Sc", 0.6879, 0.8464, 0.6838], ["Ti", 0.0355, 0.5641, 0.7775], ["Sc", 0.5091, 0.1643, 0.5774], ["O", 0.353, 0.1781, 0.5878], ["O", 0.9284, 0.1681, 0.5855], ["Sc", 0.4512, 0.9173, 0.6873], ["O", 0.1272, 0.1132, 0.3551], ["Sc", 0.3937, 0.1551, 0.7178], ["O", 0.5657, 0.6774, 0.6393], ["O", 0.9317, 0.8087, 0.4181], ["Sc", 0.1054, 0.9716, 0.4078], ["O", 0.4151, 0.3392, 0.7061], ["O", 0.0658, 0.4827, 0.6477], ["O", 0.1241, 0.2995, 0.4409], ["O", 0.0426, 0.6456, 0.7107], ["Sc", 0.4773, 0.5217, 0.3692], ["O", 0.3885, 0.455, 0.5996], ["O", 0.8709, 0.1623, 0.4552], ["O", 0.338, 0.7545, 0.4882], ["Sc", 0.248, 0.1397, 0.5138], ["Sc", 0.7597, 0.7208, 0.3856], ["O", 0.672, 0.155, 0.5305], ["O", 0.1013, 0.9184, 0.8912], ["O", 0.1798, 0.2595, 0.5494], ["Ti", 0.6295, 0.6467, 0.5667], ["Ti", 0.1048, 0.2181, 0.821], ["O", 0.7584, 0.8351, 0.3187], ["O", 0.6797, 0.9388, 0.6108], ["O", 0.7938, 0.7768, 0.5521], ["O", 0.2394, 0.9693, 0.7717], ["Sc", 0.9722, 0.347, 0.4272], ["O", 0.7914, 0.9898, 0.7501], ["Sc", 0.3999, 0.3786, 0.8019], ["Ti", 0.5554, 0.4078, 0.4763], ["Sc", 0.3711, 0.6617, 0.7686], ["O", 0.5011, 0.0643, 0.4307], ["Sc", 0.9383, 0.5505, 0.6193], ["O", 0.4169, 0.2105, 0.8012], ["O", 0.8842, 0.5498, 0.5362], ["O", 0.8033, 0.345, 0.4325], ["O", 0.2421, 0.5265, 0.5568], ["O", 0.2464, 0.2386, 0.8632], ["Sc", 0.2869, 0.5862, 0.3535], ["Sc", 0.1184, 0.9303, 0.7053], ["O", 0.2979, 0.7805, 0.7335], ["O", 0.5701, 0.2623, 0.6621], ["O", 0.5354, 0.5365, 0.503], ["Sc", 0.3333, 0.9099, 0.4475], ["Sc", 0.7544, 0.317, 0.6913], ["Sc", 0.0723, 0.3677, 0.5881], ["O", 0.776, 0.1712, 0.2724], ["O", 0.6665, 0.5204, 0.7546], ["O", 0.0558, 0.0528, 0.8096], ["O", 0.3696, 0.5581, 0.4339], ["O", 0.658, 0.5374, 0.6007], ["O", 0.2198, 0.864, 0.3691], ["O", 0.4592, 0.6333, 0.3147], ["O", 0.7518, 0.7536, 0.7357], ["O", 0.226, 0.3522, 0.7773], ["O", 0.0066, 0.2879, 0.3396], ["Sc", 0.7035, 0.437, 0.8239], ["O", 0.9682, 0.2316, 0.8584], ["Sc", 0.7478, 0.1279, 0.6034], ["Ti", 0.299, 0.8564, 0.804], ["O", 0.6692, 0.0192, 0.365], ["Sc", 0.8503, 0.6566, 0.7266], ["O", 0.685, 0.8252, 0.8411], ["Sc", 0.8594, 0.8899, 0.7965], ["O", 0.0042, 0.4097, 0.5125], ["O", 0.5323, 0.3572, 0.3961], ["Sc", 0.3487, 0.8581, 0.3108], ["Ti", 0.1423, 0.2647, 0.3654], ["O", 0.2151, 0.1118, 0.6901], ["Sc", 0.9889, 0.7517, 0.8464], ["O", 0.64, 0.2457, 0.34], ["Sc", 0.9482, 0.1257, 0.6761], ["O", 0.822, 0.7286, 0.8521], ["O", 0.4734, 0.0362, 0.7515], ["O", 0.682, 0.0904, 0.8346], ["O", 0.6259, 0.2935, 0.8867], ["O", 0.9416, 0.7408, 0.6437], ["O", 0.9848, 0.8222, 0.7662], ["O", 0.359, 0.9622, 0.5383], ["Sc", 0.238, 0.074, 0.8407], ["O", 0.4565, 0.5714, 0.7924], ["O", 0.4187, 0.8147, 0.8297], ["O", 0.6612, 0.5627, 0.3294], ["Ti", 0.3933, 0.6052, 0.6155], ["O", 0.4132, 0.7867, 0.3804], ["Ti", 0.6175, 0.0884, 0.3106], ["Sc", 0.6127, 0.9156, 0.8067], ["O", 0.1321, 0.6935, 0.5833], ["Sc", 0.3251, 0.4325, 0.5103], ["Sc", 0.7935, 0.359, 0.5218], ["O", 0.1305, 0.5383, 0.4106], ["O", 0.2537, 0.9054, 0.6554], ["Ti", 0.2137, 0.8693, 0.5801], ["O", 0.0673, 0.0469, 0.4773], ["O", 0.3767, 0.3093, 0.4792], ["Sc", 0.2768, 0.2719, 0.6377], ["Sc", 0.5813, 0.8243, 0.3348], ["O", 0.6057, 0.3252, 0.5241], ["Sc", 0.5545, 0.1473, 0.8241], ["Sc", 0.0981, 0.672, 0.3725], ["O", 0.3024, 0.5686, 0.6848], ["O", 0.6039, 0.7223, 0.4093], ["Sc", 0.1572, 0.6045, 0.5006], ["O", 0.6971, 0.2895, 0.7773], ["Sc", 0.6791, 0.0857, 0.4493], ["O", 0.7212, 0.549, 0.4409], ["Sc", 0.5935, 0.4406, 0.6742], ["Sc", 0.5158, 0.8877, 0.5628], ["O", 0.1215, 0.289, 0.6576], ["O", 0.2815, 0.0544, 0.4421], ["Ti", 0.9374, 0.854, 0.5967], ["O", 0.4958, 0.7021, 0.5401], ["O", 0.8255, 0.3401, 0.6065], ["O", 0.8002, 0.1755, 0.6904], ["O", 0.3687, 0.0046, 0.8673], ["O", 0.1036, 0.7239, 0.4626], ["Sc", 0.8361, 0.199, 0.783], ["O", 0.7981, 0.4952, 0.6782], ["Ti", 0.4725, 0.7339, 0.4601], ["O", 0.5279, 0.9148, 0.2771], ["H", 0.9329, 0.2364, 0.315], ["H", 0.7939, 0.2466, 0.2513], ["H", 0.8272, 0.9063, 0.3], ["H", 0.667, 0.5865, 0.2888], ["H", 0.3683, 0.9683, 0.905], ["H", 0.9503, 0.2276, 0.8997], ["H", 0.567, 0.318, 0.901], ["H", 0.0457, 0.9441, 0.9081]]}, "structure_after_r2scan": {"lattice_angstrom": [[12.271, 0.0, 0.0], [-6.135, 10.627, 0.0], [0.0, 0.0, 22.836]], "sites_fractional": [["Mo", 0.2159, 0.6593, 0.083], ["Te", 0.8908, 0.333, 0.0076], ["Te", 0.8952, 0.339, 0.1584], ["Mo", 0.3922, 0.0026, 0.0886], ["Te", 0.0569, 0.6703, 0.0029], ["Te", 0.057, 0.6662, 0.1641], ["Mo", 0.2229, 0.1653, 0.0873], ["Te", 0.8914, 0.834, 0.0088], ["Te", 0.8913, 0.8334, 0.1621], ["Mo", 0.3928, 0.5056, 0.0848], ["Te", 0.0603, 0.1654, 0.0059], ["Te", 0.0576, 0.1686, 0.1654], ["Mo", 0.5619, 0.8322, 0.085], ["Te", 0.2261, 0.4995, 0.0035], ["Te", 0.2245, 0.5004, 0.164], ["Mo", 0.5627, 0.3325, 0.0858], ["Te", 0.2309, 0.0044, 0.0094], ["Te", 0.2241, 0.9998, 0.1671], ["Mo", 0.7196, 0.663, 0.0848], ["Te", 0.3923, 0.3329, 0.0086], ["Te", 0.394, 0.3366, 0.1634], ["Mo", 0.8919, 0.0045, 0.0853], ["Te", 0.5583, 0.6674, 0.0042], ["Te", 0.5585, 0.6673, 0.1652], ["Mo", 0.7216, 0.1611, 0.0856], ["Te", 0.3908, 0.8341, 0.0087], ["Te", 0.3849, 0.8251, 0.1614], ["Mo", 0.8918, 0.5082, 0.0829], ["Te", 0.5564, 0.1618, 0.0079], ["Te", 0.5612, 0.1668, 0.1663], ["Mo", 0.063, 0.8343, 0.0854], ["Te", 0.722, 0.5002, 0.0047], ["Te", 0.7262, 0.5012, 0.1642], ["Mo", 0.0647, 0.3343, 0.0838], ["Te", 0.7251, 0.9995, 0.0051], ["Te", 0.7248, 0.9978, 0.1648], ["O", 0.5285, 0.0439, 0.6201], ["O", 0.9397, 0.4042, 0.756], ["O", 0.3736, 0.775, 0.6206], ["Sc", 0.994, 0.1637, 0.5017], ["O", 0.0934, 0.933, 0.5664], ["Sc", 0.4506, 0.1667, 0.3784], ["O", 0.174, 0.5587, 0.7804], ["O", 0.8887, 0.5728, 0.8131], ["O", 0.9035, 0.5875, 0.3738], ["O", 0.1398, 0.7394, 0.828], ["Sc", 0.1112, 0.4049, 0.7252], ["O", 0.9136, 0.9581, 0.6508], ["O", 0.2806, 0.4064, 0.3429], ["O", 0.4307, 0.0546, 0.3108], ["Sc", 0.9041, 0.6546, 0.4619], ["O", 0.5559, 0.4733, 0.8546], ["O", 0.5804, 0.9112, 0.4788], ["Sc", 0.1963, 0.6735, 0.662], ["O", 0.9905, 0.2205, 0.755], ["O", 0.5312, 0.8317, 0.726], ["O", 0.2063, 0.6755, 0.3058], ["Sc", 0.7234, 0.4327, 0.3747], ["Sc", 0.628, 0.6466, 0.8153], ["Sc", 0.6833, 0.8496, 0.6816], ["Ti", 0.0306, 0.573, 0.7778], ["Sc", 0.4997, 0.171, 0.5771], ["O", 0.3426, 0.1826, 0.5875], ["O", 0.9181, 0.1732, 0.5854], ["Sc", 0.4477, 0.9223, 0.6865], ["O", 0.1191, 0.1185, 0.3548], ["Sc", 0.3833, 0.1581, 0.7169], ["O", 0.5595, 0.6796, 0.6378], ["O", 0.9226, 0.8122, 0.4186], ["Sc", 0.0934, 0.9768, 0.408], ["O", 0.4048, 0.3424, 0.7049], ["O", 0.0577, 0.4881, 0.6471], ["O", 0.1179, 0.307, 0.4408], ["O", 0.0357, 0.6523, 0.7104], ["Sc", 0.4692, 0.5255, 0.3683], ["O", 0.3792, 0.4586, 0.598], ["O", 0.8621, 0.1706, 0.4535], ["O", 0.3308, 0.7606, 0.4879], ["Sc", 0.2362, 0.1439, 0.5135], ["Sc", 0.7517, 0.7239, 0.3852], ["O", 0.6649, 0.1599, 0.5295], ["O", 0.0953, 0.9263, 0.8918], ["O", 0.1691, 0.2653, 0.5489], ["Ti", 0.6182, 0.6461, 0.565], ["Ti", 0.0968, 0.2244, 0.8219], ["O", 0.7499, 0.8351, 0.317], ["O", 0.6661, 0.9428, 0.6109], ["O", 0.7848, 0.7741, 0.5514], ["O", 0.2334, 0.9757, 0.7711], ["Sc", 0.965, 0.3555, 0.4261], ["O", 0.7856, 0.9925, 0.7476], ["Sc", 0.3912, 0.3823, 0.8015], ["Ti", 0.545, 0.4108, 0.4751], ["Sc", 0.3658, 0.6677, 0.767], ["O", 0.4898, 0.066, 0.4311], ["Sc", 0.93, 0.5539, 0.6185], ["O", 0.4088, 0.2153, 0.7999], ["O", 0.8763, 0.5543, 0.5356], ["O", 0.8003, 0.3597, 0.4319], ["O", 0.2341, 0.5317, 0.5561], ["O", 0.2396, 0.2441, 0.8628], ["Sc", 0.2791, 0.5895, 0.353], ["Sc", 0.1115, 0.9301, 0.7055], ["O", 0.2928, 0.7871, 0.7322], ["O", 0.561, 0.2672, 0.6623], ["O", 0.5242, 0.5402, 0.4999], ["Sc", 0.3206, 0.9132, 0.4474], ["Sc", 0.7447, 0.3227, 0.6913], ["Sc", 0.0643, 0.3716, 0.588], ["O", 0.7697, 0.1771, 0.2718], ["O", 0.6588, 0.5234, 0.7548], ["O", 0.0475, 0.0593, 0.8099], ["O", 0.3619, 0.5638, 0.4329], ["O", 0.6425, 0.532, 0.5973], ["O", 0.2146, 0.8684, 0.3685], ["O", 0.4518, 0.6378, 0.3142], ["O", 0.744, 0.7555, 0.7351], ["O", 0.2169, 0.3554, 0.7768], ["O", 0.0003, 0.296, 0.3395], ["Sc", 0.6961, 0.4435, 0.8255], ["O", 0.963, 0.2434, 0.86], ["Sc", 0.7379, 0.1329, 0.6033], ["Ti", 0.2946, 0.8629, 0.8031], ["O", 0.659, 0.0218, 0.3647], ["Sc", 0.8435, 0.6606, 0.7275], ["O", 0.6784, 0.8302, 0.8389], ["Sc", 0.8517, 0.8945, 0.7956], ["O", 0.9969, 0.4136, 0.5123], ["O", 0.5228, 0.3614, 0.3952], ["Sc", 0.343, 0.8616, 0.3111], ["Ti", 0.1344, 0.2696, 0.3655], ["O", 0.2029, 0.1123, 0.689], ["Sc", 0.9816, 0.7577, 0.8477], ["O", 0.6326, 0.2483, 0.3417], ["Sc", 0.9346, 0.129, 0.678], ["O", 0.8129, 0.7295, 0.8502], ["O", 0.4658, 0.041, 0.7505], ["O", 0.6748, 0.0965, 0.8333], ["O", 0.612, 0.2962, 0.8864], ["O", 0.9364, 0.7506, 0.6454], ["O", 0.9776, 0.8278, 0.7669], ["O", 0.349, 0.966, 0.5383], ["Sc", 0.2298, 0.0795, 0.8407], ["O", 0.448, 0.5744, 0.7903], ["O", 0.4132, 0.82, 0.8282], ["O", 0.6521, 0.5653, 0.3287], ["Ti", 0.3849, 0.6089, 0.6142], ["O", 0.4075, 0.7904, 0.3798], ["Ti", 0.6101, 0.092, 0.309], ["Sc", 0.6079, 0.922, 0.8047], ["O", 0.1238, 0.6987, 0.5825], ["Sc", 0.3144, 0.4363, 0.5082], ["Sc", 0.7849, 0.3629, 0.5209], ["O", 0.1227, 0.5446, 0.4104], ["O", 0.2456, 0.9089, 0.6551], ["Ti", 0.2038, 0.8748, 0.5799], ["O", 0.0553, 0.0522, 0.4773], ["O", 0.3661, 0.3123, 0.4787], ["Sc", 0.2659, 0.2753, 0.6378], ["Sc", 0.576, 0.8287, 0.3334], ["O", 0.5966, 0.3272, 0.5218], ["Sc", 0.5466, 0.153, 0.8235], ["Sc", 0.0899, 0.6772, 0.3712], ["O", 0.2949, 0.5738, 0.6837], ["O", 0.5965, 0.7274, 0.4087], ["Sc", 0.1502, 0.6102, 0.5004], ["O", 0.6931, 0.297, 0.7784], ["Sc", 0.669, 0.0885, 0.4484], ["O", 0.7127, 0.5546, 0.4397], ["Sc", 0.5837, 0.4459, 0.6739], ["Sc", 0.5036, 0.892, 0.5611], ["O", 0.1106, 0.2922, 0.6582], ["O", 0.2686, 0.0565, 0.4426], ["Ti", 0.9268, 0.8584, 0.5964], ["O", 0.4866, 0.7054, 0.5393], ["O", 0.8163, 0.3454, 0.6065], ["O", 0.7912, 0.1815, 0.6911], ["O", 0.3626, 0.01, 0.8664], ["O", 0.096, 0.7291, 0.4615], ["Sc", 0.8303, 0.2132, 0.7854], ["O", 0.7895, 0.5016, 0.677], ["Ti", 0.4659, 0.7395, 0.4585], ["O", 0.5237, 0.92, 0.2762], ["H", 0.9256, 0.2408, 0.3162], ["H", 0.793, 0.26, 0.2576], ["H", 0.8176, 0.8997, 0.2945], ["H", 0.6595, 0.5928, 0.2885], ["H", 0.3653, 0.9767, 0.9044], ["H", 0.9438, 0.2408, 0.901], ["H", 0.5524, 0.3183, 0.9022], ["H", 0.0418, 0.9532, 0.9102]]}, "definitions": "The barrier for holes is the channel's valence edge less the insulator's, and that for electrons is the insulator's conduction edge less the channel's. By our own rule, the glass's valence edge passes over one filled level for every 20 anions, which in oxides usually puts it 0.2 to 0.7 eV under the highest, and with nitrogen can put it further. Its conduction edge passes over up to as many empty levels that are spread over fewer than ten atoms.", "run_times": ["r²SCAN and HSE06 on the channel in our DFT code, 2 runs (3 to 12 atoms): 17 to 235 s each on 16 vCPUs (AMD EPYC, Intel Xeon).", "melt, quench and vibrations of the glass with PET-MAD, 6 runs (104 atoms): 1,713 to 5,032 s each on 4 vCPUs (AMD EPYC).", "r²SCAN relaxation of the glass in our DFT code, 6 runs (104 atoms): 136 to 363 s each on 16 vCPUs (AMD EPYC).", "levels of the glass in our DFT code, once with HSE06 and twice with dielectric-dependent PBE0, 6 runs (104 atoms): 237 to 515 s each on 16 vCPUs (AMD EPYC, Intel Xeon).", "melt and quench of the film with PET-MAD, 16 runs (155 atoms): 1,728 to 3,609 s each on 4 vCPUs (AMD EPYC).", "relaxation of the sheet on the film with PET-MAD and D3, 16 runs (191 atoms): 370 to 751 s each on 4 vCPUs (AMD EPYC, Intel Xeon).", "r²SCAN+rVV10 relaxation of the stack in our DFT code, 16 runs (191 atoms): 115 to 387 s each on 16 vCPUs (AMD EPYC, Intel Xeon)."]}